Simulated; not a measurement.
{"step": "SiH4* → SiH3* + H*", "covered_by": "O*, 12 in the cell, or 8.9 a nm²", "face": "Ru(10-15)", "about": "Part of a network of reactions for the thermal atomic layer deposition of Ru on itself. The slab was cut from the crystal at rev-vdW-DF2's lattice (a = 2.711, c = 4.276 Å), and is 7.2 Å thick, with its lowest 50% of atoms held. It has narrow (0001) terraces, between steps of both close-packed sorts. In rev-vdW-DF2's tests of this slab with Cl, CO and an adatom, a finer k-mesh than the energies' moved an energy of adsorption by up to 0.01 eV (0.6%), a wider cell (where the site was the same) by 0.01 eV (0.6%), and more held layers by 0.13 eV (7.0%), where the percentages are of those energies' mean size.", "method": "Plane-wave PAW DFT in our DFT code. rev-vdW-DF2 made the structures and vibrations, from starts that learned potentials proposed, and r²SCAN+rVV10, optB88-vdW and RPBE are single points on those structures. optB88-vdW is close kin to rev-vdW-DF2, so their agreement shows little. RPBE has no dispersion, so it binds large fragments too weakly, to the slab and to each other. A star marks what is adsorbed. Energies are electronic, with no zero-point energy unless they say so. PET-MAD ran with D3 dispersion. The slab is Ru80, with its lowest 40 atoms held, in a cell of 1.35 nm² by 22.5 Å, with a dipole correction. Its k-mesh is 2×2 shifted for structures and 3×3 for energies, which are extrapolated from a Gaussian smearing of 0.2 eV. Each energy had a search for lower electronic states. rev-vdW-DF2's also tested for a magnet, and the other methods have spin only where it found one. In a bond or a structure the slab's atoms are marked (s) and the layer's (l), and z is from the slab's highest atom under the layer alone. Atoms count as bonded within 1.22 times the sum of their covalent radii plus 0.1 Å, and hollows of different stacking aren't told apart. Wavenumbers are with the slab held still, so by the reduced mass the stretch of a bond to one of its atoms is too low, by up to about half where that atom is much the lighter. The layer is held still too, so the stretch of a heavy atom's bond to one of its light atoms can be several times too low. The layer's copies are spectators, and whatever the equation names is added to them. Every structure has that same count, which stay whole on the slab but are arranged anew, and its energy is taken against the layer alone, as its own search arranged it, which needn't be the lowest way. What is added can squeeze the spectators into the rest of a small cell, which can cost more than on a wide face at this coverage. Only a metal atom that is added, bare or in a complex, may bond to spectators, and not if one of its ligands is their like. Any other bond to one counts as another species, and so as another step. Whether such a layer would form, or last at a process's temperature, isn't tested here. Each reactant and product is at its lowest found, in a cell of its own with the whole layer. But SiH4* was sought by landing the free molecule, so a lower form may lie behind a barrier. A path may pass through such a form, and the values still count from the given one.", "the_layer_alone_in_rev-vdW-DF2": {"copies_by_their_bonds": {"O to 3 Ru": 8, "O to 2 Ru": 4}}, "search": "The learned potential PET-MAD began 18 scans and 40 guesses with the bonds half made, tried tops in 64 further arrangements of the spectators, and refined the lowest. DFT tried 3 of its lowest paths, and a lower one may exist. Moves between sites, of the spectators too, are taken to be faster than the step.", "known_errors": ["Against 15 barriers of small molecules on Ru, Rh, Ir and NiAl, derived from measurements (three are those of functionals that match molecular beams, one of them RPBE), the mean absolute error was 0.41 eV (46% of the mean size) in rev-vdW-DF2, 0.50 (55%) in r²SCAN+rVV10, 0.35 (39%) in optB88-vdW and 0.16 (18%) in RPBE. On average rev-vdW-DF2 put the 7 from the gas 0.56 eV (77%) too low, the 5 splittings on the surface 0.29 eV (31%) too low and the 3 recombinations 0.28 eV (22%) too high. In rev-vdW-DF2, 29 differences between them of over 0.2 eV (0.87 on average) were 58% off, and 86% had the right sign. So rev-vdW-DF2 missed our pass mark (0.2 eV and 25%, with differences under 50% off and 85% right in sign). RPBE met it. Trends between faces are barely tested. No measured case had a halogen, a precursor or a large ligand, or was on Mo or a silicide.", "That check is of clean faces. Among spectators only two values were checked, water's binding among O on Ru and CO's barrier to burning among O on Rh (with 0.44 of a layer, against the measured 0.5), and the mean absolute error was 0.18 eV (20% of the mean size) in rev-vdW-DF2, 0.33 (37%) in r²SCAN+rVV10, 0.18 (21%) in optB88-vdW and 0.27 (30%) in RPBE. These are too few for a pass.", "A lower arrangement may exist. A fragment that is no step's reactant has seldom had such a start.", "Of 161 random states and tops on covered faces, a search twice as long from another seed found one lower by over 0.1 eV for 29 (18%), by 1.12 eV at most, and only a higher one for 25. It found one for 1 of the 2 that had none.", "In 14 random cases with no spin in the narrower cells, VASP's r²SCAN+rVV10 gave the saddles' heights over their two ends within 0.008 eV of this program's on average (1.0% of their mean size), and 0.04 eV at worst."], "outcome": "The top is a saddle that was converged on DFT's forces, with a negative curvature along its mode. DFT relaxations from its two sides gave the structures before and after it. Those could stop at 0.05 eV/Å, so either may be a shelf and no true minimum. The saddle's mode hardly changes the reacting Si–H distance, so it's mainly another motion, such as a turn, a slide or an approach to the slab.", "top_above_the_reactants_eV": {"covered": {"rev-vdW-DF2": 0.2, "r²SCAN+rVV10": 0.24, "optB88-vdW": 0.1, "RPBE": 0.15, "range": "0.14 eV, 81% of their mean size (0.14 eV without RPBE)"}}, "top_above_the_free_molecule_eV": {"covered": {"rev-vdW-DF2": -1.06, "r²SCAN+rVV10": -1.28, "optB88-vdW": -0.96, "RPBE": -0.3, "range": "0.98 eV, 109% of their mean size (0.32 eV without RPBE)", "signs": "agree"}}, "top_above_the_products_eV": {"covered": {"rev-vdW-DF2": 0.99, "r²SCAN+rVV10": 1.2, "optB88-vdW": 0.77, "RPBE": 0.64, "range": "0.56 eV, 62% of their mean size (0.43 eV without RPBE)"}}, "reaction_energy_eV": {"covered": {"rev-vdW-DF2": -0.79, "r²SCAN+rVV10": -0.97, "optB88-vdW": -0.67, "RPBE": -0.5, "range": "0.47 eV, 64% of their mean size (0.30 eV without RPBE)", "signs": "agree"}}, "entrance": "PET-MAD pressed the molecule through the layer onto the slab and lifted it off in several ways, and DFT relaxed only the highest point of the lowest one or two, with the height of its centre held and springs that keep its bonds from stretching far, which can raise it. A point whose layer then moved by over 0.8 Å is passed over, so the easiest way in may be lower. It lay 3.1 Å from the slab, and at -0.21 eV against the free molecule in rev-vdW-DF2. So no clear barrier over the gas was seen, but the potential may hide one further in.", "rates": {"about": "By transition-state theory, at kT/h over the highest in free energy of the top and the two sides, with no tunnelling, diffusion or count of equivalent paths. Where two fragments meet, a constant is per site, and is to be multiplied by both coverages. The adsorbate's atoms vibrate harmonically on a rigid slab, with imaginary modes and those under 50 cm⁻¹ raised to that, which understates the entropy of what is loosely bound. They leave out the layer's own vibrations and the entropy of its arrangements.", "°C": [200, 300, 400], "forward": {"rev-vdW-DF2_zero_point_change_to_the_top_eV": 0.04, "rev-vdW-DF2_prefactor_over_the_top_at_300_°C_per_s": "1.7e+12", "log10_rate_constant_per_s": {"rev-vdW-DF2": [9.6, 10.1, 10.4], "r²SCAN+rVV10": [9.3, 9.8, 10.1], "optB88-vdW": [10.7, 10.9, 11.1], "RPBE": [10.2, 10.5, 10.8], "range": [1.4, 1.1, 1.0], "range_without_RPBE": [1.4, 1.1, 1.0]}}, "backward": {"rev-vdW-DF2_zero_point_change_to_the_top_eV": 0.01, "rev-vdW-DF2_prefactor_over_the_top_at_300_°C_per_s": "5.7e+12", "log10_rate_constant_per_s": {"rev-vdW-DF2": [2.1, 3.9, 5.3], "r²SCAN+rVV10": [-0.2, 2.0, 3.6], "optB88-vdW": [4.4, 5.9, 6.9], "RPBE": [5.7, 7.0, 7.8], "range": [5.9, 5.0, 4.2], "range_without_RPBE": [4.6, 3.9, 3.3]}}, "from_the_gas": {"about": "Of an ideal gas that is trapped at every collision, and then either leaves or takes this step, on 15 sites a nm². It assumes a free way to where the path begins, which may be a ready hole in the layer, so the real chance may be orders of magnitude lower.", "collisions_per_site_and_s_at_10_Pa": [14000.0, 13000.0, 12000.0], "log10_chance_per_collision_if_the_way_in_is_free": {"rev-vdW-DF2": [0.0, 0.0, 0.0], "r²SCAN+rVV10": [0.0, 0.0, 0.0], "optB88-vdW": [0.0, 0.0, 0.0], "RPBE": [-0.8, -1.2, -1.5], "range": [0.8, 1.2, 1.5], "range_without_RPBE": [0.0, 0.0, 0.0]}}}, "in_rev-vdW-DF2": {"apart": {"SiH4*": "Si to 3 Ru; H to 1 Ru (×3)", "H*": "H to 3 Ru", "SiH3*": "Si to 5 Ru; H to 1 Ru (×2)"}, "along_the_path": {"before": {"eV_against_the_top_on_the_structures_mesh": -0.03, "parting_Si1–H5_Å": 1.5, "bonded": "Si to 2 Ru; H to 1 Ru (×2)"}, "top": {"eV_against_the_top_on_the_structures_mesh": 0.0, "parting_Si1–H5_Å": 1.55, "bonded": "Si to 2 Ru; H to 1 Ru (×2)"}, "after": {"eV_against_the_top_on_the_structures_mesh": -0.62, "parting_Si1–H5_Å": 2.42, "bonded": "Si to 5 Ru; H to 1 Ru (×3)"}}, "at_the_top": {"bonds_to_the_slab_Å": {"Si1–Ru(s)": [2.43, 2.52], "H2–Ru(s)": [1.73], "H3–Ru(s)": [1.68]}, "own_bonds_Å": {"Si1–H2": 1.67, "Si1–H3": 1.74, "Si1–H4": 1.49, "Si1–H5": 1.55}, "bader_charge_e": 0.17, "bader_charges_e": {"Si1": 2.11, "H2": -0.42, "H3": -0.32, "H4": -0.6, "H5": -0.6}, "work_function_eV": {"the_layer_alone": 6.38, "with_it": 6.28}, "wavenumbers_cm-1": "62i 178 265 442 453 549 651 698 904 1017 1278 1539 1663 1714 2139", "to_the_nearest_spectators_Å": ["H3–O(l) 2.43", "H2–O(l) 2.49", "Si1–O(l) 3.23"], "structure_Å": "Si1 0.00 0.00 1.32; H2 0.61 -1.55 1.19; H3 0.26 1.71 1.15; H4 0.05 0.04 2.81; H5 -1.50 -0.19 0.97; Ru(s) 1.37 1.43 -0.09; Ru(s) 1.68 -1.21 -0.12; O(l) 2.36 2.90 0.84; O(l) 2.92 -2.41 0.83; O(l) -1.44 2.46 -0.20"}}, "notes": ["On the clean face's lowest proposed path DFT found no saddle, as it only falls towards the products, so there is no top to compare."], "doubts": ["Some of these results are doubtful; see the notes after them."], "notes_on_the_results": {"doubts": ["On PET-MAD 6 of 56 starts of SiH4* broke up, so it may split where it reaches the slab, as most of those starts put it in a ready hole in the layer. Its state is only the lowest that stayed whole.", "In rev-vdW-DF2 3 of 5 starts of SiH3* on the clean face didn't stay as they were. The lowest of those became SiH* + 2 H*, 0.84 eV below the given state, which may be short-lived."]}, "run_times": ["a search for a fragment's layers with the learned potential PET-MAD (112 atoms): 3,385 s on 16 vCPUs (AMD EPYC).", "anneals by molecular dynamics, and relaxations with a learned potential, and not DFT (92 atoms): 122 s on one shared H100.", "relaxations with a learned potential, and not DFT (92 atoms): 2 s on one shared H100.", "rev-vdW-DF2 relaxation of a slab in our DFT code, 5 runs (92 atoms): 61 to 129 s each on 16 vCPUs (AMD EPYC, Intel Xeon).", "rev-vdW-DF2 single point on a slab in our DFT code, with a search for lower electronic states, 3 runs (92 to 97 atoms): 49 to 625 s each on 16 vCPUs (AMD EPYC, Intel Xeon).", "a search for a fragment's poses with the learned potential PET-MAD (85 atoms): 341 s on 16 vCPUs (AMD EPYC).", "a search for a step's saddles with the learned potential PET-MAD, 2 runs (85 to 97 atoms): 884 to 994 s each on 16 vCPUs (AMD EPYC).", "a search for a fragment's poses among spectators with the learned potential PET-MAD (97 atoms): 523 s on 16 vCPUs (AMD EPYC).", "rev-vdW-DF2 search for a saddle and its ends in our DFT code, with the learned potential PET-MAD choosing the steps (97 atoms): 2,401 s on 16 vCPUs (Intel Xeon).", "r²SCAN+rVV10 single point on a slab in our DFT code, with a search for lower electronic states, 2 runs (92 to 97 atoms): 231 to 301 s each on 16 vCPUs (AMD EPYC).", "optB88-vdW single point on a slab in our DFT code, with a search for lower electronic states, 2 runs (92 to 97 atoms): 84 to 114 s each on 16 vCPUs (AMD EPYC).", "RPBE single point on a slab in our DFT code, with a search for lower electronic states, 2 runs (92 to 97 atoms): 83 to 149 s each on 16 vCPUs (AMD EPYC, Intel Xeon).", "rev-vdW-DF2 force constants of an adsorbate by finite differences in our DFT code (97 atoms): 717 s on 16 vCPUs (AMD EPYC)."]}